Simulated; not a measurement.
{"fragment": "Al(CH3)Br", "formula": "AlCH3Br", "face": "Mo(111)", "about": "Part of a network of reactions for the thermal atomic layer deposition of Mo on itself. The slab was cut from the crystal at rev-vdW-DF2's lattice (a = 3.149 Å), and is 9.7 Å thick, with its lowest 50% of atoms held. In rev-vdW-DF2 its surface energy is 8% above that of the lowest face that was tried, (110). In rev-vdW-DF2's tests of this slab with Cl, CO and an adatom, a finer k-mesh than the energies' moved an energy of adsorption by up to 0.03 eV (1.5%), a wider cell (where the site was the same) by 0.010 eV (0.6%), and more held layers by 0.06 eV (3.7%), where the percentages are of those energies' mean size.", "method": "Plane-wave PAW DFT. rev-vdW-DF2 made the structures and vibrations, from starts that learned potentials proposed, and r²SCAN+rVV10, optB88-vdW and RPBE are single points on those structures. optB88-vdW is close kin to rev-vdW-DF2, so their agreement shows little, and RPBE has no dispersion, so it binds large fragments too weakly. A star marks what is adsorbed. Each fragment is alone in its cell on a clean face, where a film that grows is crowded and rough. Energies are electronic, with no zero-point energy unless they say so. The slab is Mo84, with its lowest 42 atoms held, in a cell of 1.20 nm² by 25 Å, with a dipole correction. Its k-mesh is 2×2 shifted for structures and 3×3 shifted for energies, which are extrapolated from a Gaussian smearing of 0.2 eV. Each energy had a search for lower electronic states. rev-vdW-DF2's also tested for a magnet, and the other methods have spin only where it found one. Free molecules and solids were relaxed in rev-vdW-DF2 too, in cells and meshes of their own, and each method has one cutoff for them and the slab. Atoms count as bonded within 1.22 times the sum of their covalent radii plus 0.1 Å, and hollows of different stacking aren't told apart. Wavenumbers are with the slab held still, so by the reduced mass the stretch of a bond to one of its atoms is too low, by up to about half where that atom is much the lighter.", "search": "The learned potential PET-MAD relaxed 112 starts, which were made by docking it at random sites. It then tried 64 changes to the lowest. Another learned potential relaxed 144 more starts. DFT relaxed 3 of the proposed structures.", "known_errors": ["Against 9 binding energies of H, O and small molecules on Ru, Rh and Ir, derived from measurements, the mean absolute error was 0.33 eV (29% of the mean size) in rev-vdW-DF2, 0.49 (43%) in r²SCAN+rVV10, 0.33 (29%) in optB88-vdW and 0.29 (25%) in RPBE. In rev-vdW-DF2, all of them were too strong. RPBE's error is mostly that of NH₃ and two alkanes, which it binds too weakly or not at all. In rev-vdW-DF2, 7 differences between them of over 0.2 eV (0.61 on average) were 25% off, and 100% had the right sign. So rev-vdW-DF2 missed our pass mark (0.2 eV and 25%, with differences under 50% off and 85% right in sign). Trends between faces are barely tested. No measured case had a halogen, a precursor or a large ligand, or was on Mo or a compound.", "In all 26 whole reactions that were checked against tabulated enthalpies (of metal halides, carbonyls and RuO₄), all four methods put the way from the gaseous precursor to the film too far uphill, by a mean 1.6 to 1.9 eV a molecule (47% to 57% of the mean size). Their spread doesn't show this error, and how it's shared among the steps is unknown.", "A random 75 early fragments were searched again, about three times as hard and from another seed. In rev-vdW-DF2 that found a state over 0.1 eV lower (3% of a mean formation energy) in 6 of them, by at most 0.8 eV. The larger ones among them had had about 50 to 65 starts on PET-MAD, where later ones have 112."], "first_starts_that_became_something_else_on_PET-MAD": {"Al(CH3)* + Br*": 55, "AlBr* + CH3*": 3, "Al* + CH3* + Br*": 2}, "formation_energy_eV": {"reaction": "Al(solid) + HBr(g) + CH4(g) → Al(CH3)Br* + H2(g)", "rev-vdW-DF2": -3.18, "r²SCAN+rVV10": -3.52, "optB88-vdW": -3.25, "RPBE": -2.34, "range": "1.18 eV, 38% of their mean size (0.34 eV without RPBE)", "signs": "agree"}, "in_rev-vdW-DF2": {"bonded": "Al to 7 Mo; Br to 1 Mo; C to 1 Mo", "bonds_to_the_slab_Å": {"Al1–Mo(s)": [2.65, 2.68, 2.78, 2.92, 3.0, 3.13, 3.17], "Br2–Mo(s)": [2.63], "C3–Mo(s)": [2.28]}, "own_bonds_Å": {"Al1–Br2": 2.56, "Al1–C3": 2.19, "C3–H4": 1.1, "C3–H5": 1.1, "C3–H6": 1.12}, "bader_charge_e": -0.13, "bader_charges_e": {"Al1": 1.18, "Br2": -0.68, "C3": -0.7, "H4": 0.03, "H5": 0.03, "H6": 0.01}, "work_function_eV": {"clean": 4.27, "with_it": 4.24}, "d_band_centre_of_the_bonded_atoms_when_clean_eV": -0.17, "largest_move_of_a_slab_atom_Å": 0.13, "wavenumbers_cm-1": "36 65 115 134 185 190 216 283 287 410 521 601 1167 1349 1372 2814 2928 2965", "structure_Å": "Al1 0.00 0.00 1.08; Br2 -0.56 1.96 2.63; C3 -1.15 -1.41 2.30; H4 -2.15 -1.12 2.66; H5 -0.43 -1.13 3.09; H6 -1.06 -2.52 2.25; Mo(s) -0.01 0.13 -1.57; Mo(s) -2.50 0.61 -0.71; Mo(s) 0.83 -2.28 -0.69; Mo(s) 1.66 2.05 -0.69; Mo(s) -0.89 2.61 0.10; Mo(s) 2.54 -0.36 0.00; Mo(s) -1.72 -1.82 0.12"}, "run_times": ["a search for a fragment's poses with the learned potential PET-MAD (90 atoms): 464 s on 16 vCPUs (Intel Xeon).", "relaxations with a learned potential, and not DFT (90 atoms): 31 s on one shared H100.", "rev-vdW-DF2 relaxation of a slab, 4 runs (84 to 90 atoms): 71 to 254 s each on 16 vCPUs (AMD EPYC, Intel Xeon).", "rev-vdW-DF2 single point on a slab, with a search for lower electronic states, 3 runs (84 to 90 atoms): 55 to 1,937 s each on 16 vCPUs (AMD EPYC, Intel Xeon).", "r²SCAN+rVV10 single point on a slab, with a search for lower electronic states, 2 runs (84 to 90 atoms): 183 to 204 s each on 16 vCPUs (AMD EPYC).", "optB88-vdW single point on a slab, with a search for lower electronic states, 2 runs (84 to 90 atoms): 81 to 137 s each on 16 vCPUs (Intel Xeon).", "RPBE single point on a slab, with a search for lower electronic states, 2 runs (84 to 90 atoms): 94 to 168 s each on 16 vCPUs (Intel Xeon).", "rev-vdW-DF2 force constants of an adsorbate by finite differences in the DFT code (90 atoms): 621 s on 16 vCPUs (AMD EPYC)."]}